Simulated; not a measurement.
{"formula": "CoSCl", "space_group": "Pmmn", "property": "spin–orbit splittings at the band edges", "method": {"name": "r²SCAN with spin–orbit coupling", "program": "dft", "known_error": "In our tests on 11 semiconductors with no atom heavier than tellurium, r²SCAN's split-off energies were typically 5% under the measured ones (in Carrier and Wei, arXiv:cond-mat/0403409), while its gaps are usually too narrow, and its spin splittings have had only one test against measurement (Sakano et al., arXiv:1205.3005)."}, "notes": ["The bands, and so the gap, were made self-consistent with spin–orbit coupling, with no atom moved.", "The crystal has an inversion, which with time reversal keeps every level twofold, so no band's spins are split.", "Coordinates of k are in the reciprocal axes of the conventional cell."], "caution": "The crystal's structure or ground state is in some doubt; see the notes after the results.", "values": {"r²SCAN_gap_without_the_coupling_eV": 0.18, "r²SCAN_gap_with_the_coupling_eV": 0.19, "valence_top_at": "Γ", "conduction_bottom_at": "zone-boundary point k = (0, 0, 0.5)", "valence_spin_splitting_meV": 0, "valence_spin_splitting_coefficient_α_eV_Å": 0, "conduction_spin_splitting_meV": 0, "conduction_spin_splitting_coefficient_α_eV_Å": 0}, "structure": {"origin_choice": 2, "cell": {"a": 3.279, "b": 4.427, "c": 7.29}, "sites": [["Co", "2a", 0.25, 0.25, 0.1339], ["S", "2b", 0.25, 0.75, 0.0691], ["Cl", "2b", 0.25, 0.75, 0.6516]], "relaxed_in": "r²SCAN+rVV10", "starting_structure": "a calculated one, made by putting other elements into a structure from the Materials Project or the Crystallography Open Database and relaxing it with the learned potential PET-OMat"}, "ground_state": {"method": "r²SCAN+rVV10", "program": "dft", "energy_above_hull_meV_per_atom": 83, "magnetic_order": "none"}, "notes_on_the_results": {"notes": ["Without the coupling, neither edge is a threefold level that lies clear of the other bands, so no split-off energy is given.", "The remaining notes are on the crystal's structure and ground state.", "Another structure of this formula, one from OQMD in space group C2/m, lies 11 meV per atom below the crystal.", "In r²SCAN+rVV10, a gap as narrow as this crystal's is often half the real one, or less."]}, "run_times": {"this_property": ["r²SCAN single point, 2 runs (6 atoms): 7 s (96 k-points) and 11 s (360 k-points) on 4 vCPUs (Intel Xeon).", "r²SCAN single point with band energies, 2 runs (6 atoms, 210 k-points): 7 s (bands at 17 k-points) and 13 s (bands at 209 k-points) on 4 vCPUs (Intel Xeon).", "r²SCAN+SOC single point with band energies (6 atoms, 140 k-points, with a search for the band edges over many further k-points): 10 s on 16 vCPUs (Intel Xeon).", "Together these used 5.2 vCPU-minutes."]}}